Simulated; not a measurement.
{"material": "amorphous Al₃₇Si₃₆B₂₇ oxide", "family": "silicate glasses and oxynitrides", "design": {"base": "Si", "second": "B", "second_percent": 27, "third": "Al", "third_percent": 37, "fourth": null, "fourth_percent": 0, "nitrogen": 0}, "nominal_atomic_percent": {"Al": 13.81, "B": 10.07, "O": 62.69, "Si": 13.43}, "method": "One cell of this glass, which learned potentials quenched from the melt and DFT then relaxed. One cell's values scatter about the glass's. Springs kept the hot anions from pairing. So fast a quench leaves more disorder than a real glass has, and the composition may really crystallise or unmix. VASP then calculated the cells in r²SCAN+rVV10 at one k-point, without spin. A cell counts as relaxed if no force is over 0.15 eV/Å. A learned potential proposes how the ions follow a strain or a field, and directions in which it slides are pinned. That can leave one cell's modulus a fifth too high. The moduli are Voigt's averages, an upper bound. Neighbours are counted within 1.32 times the cation's usual distance to its three nearest anions, and their means are over the cations. The mean bond length averages each kind of bond's median. The formation energy is from the elements' crystals and molecules, whose runs had their own cutoff and k-meshes, with no correction. The electrons' responses are plain r²SCAN's. The spectrum is of independent electrons on a finer mesh, with the empty bands raised by HSE06's shift. Tauc's line is fitted where α is 30,000 to 200,000 per cm, and no gap is given where it ends well below the cells' lowest transitions. The index is at 633 nm, from ε∞ in a finite field, with that spectrum's dispersion.", "check_against_measurements": {"summary": "Against measurements on dense films and bulk glasses of oxides and oxynitrides, this method's mean error, and its root-mean-square error in a change, were: density 1% low and 5% (45 cases); Young's modulus 18% low and 21% (29 cases); index 1% high and 3% (34 cases); dielectric constant κ 3% low and 37% (76 cases); Tauc gap 13% low and 23% (31 cases, and 1 with no value). Over amorphous materials of all sorts, they were 1% high and 2% for 50 bond lengths, and 1% high and 13% for 53 coordination numbers. No formation energy or thermal conductivity was compared.", "properties": {"density": {"bar": "met", "least_change_taken_as_resolved": "12%"}, "Young's modulus": {"bar": "missed, with an error in a change of 21% (23% among films), against a bar of 11% and 64% for predicting no change", "least_change_taken_as_resolved": "26%"}, "refractive index": {"bar": "missed, with an error in a change of 4.1% among films, against a bar of 3.5% and 19% for predicting no change", "least_change_taken_as_resolved": "7%"}, "dielectric constant κ": {"bar": "missed, with an error in a change of 37% (45% among films), against a bar of 15% and 90% for predicting no change", "least_change_taken_as_resolved": "57%"}, "Tauc gap": {"bar": "missed, with an error in a change of 23%, against a bar of 9% and 39% for predicting no change", "least_change_taken_as_resolved": "26%"}, "mean bond length": {"bar": "missed, with an error in a change of 2.7% among films, against a bar of 2% and 22% for predicting no change", "least_change_taken_as_resolved": "4%"}, "mean coordination number": {"bar": "missed, with an error in a change of 13% (15% among films), against a bar of 10% and 69% for predicting no change", "least_change_taken_as_resolved": "17%"}}}, "atoms_in_the_cell": {"Al": 14, "B": 10, "O": 64, "Si": 14}, "density_g_per_cm3": 2.237, "youngs_modulus_gpa": 64.058, "mean_coordination": 3.789, "mean_bond_length_angstrom": 1.625, "formation_energy_ev_per_atom": -2.896, "static_dielectric_constant": 4.32, "refractive_index": 1.495, "tauc_gap_ev": 6.793, "bulk_modulus_gpa": 39.075, "shear_modulus_gpa": 26.108, "electronic_dielectric_constant": 2.209, "hse06_gap_between_levels_at_gamma_ev": 5.871, "failures": [], "structure_from_the_learned_potential": {"cubic_cell_side_angstrom": 11.237, "positions_angstrom": {"Al": [[3.452, 3.624, 0.725], [1.077, 8.98, 2.467], [5.245, 3.553, 2.698], [8.625, 6.735, 5.935], [7.384, 0.683, 5.995], [7.672, 5.054, 4.033], [5.449, 7.867, 8.298], [4.014, 9.499, 6.664], [8.793, 5.011, 8.822], [6.074, 2.332, 10.913], [11.002, 2.186, 1.509], [7.644, 7.681, 10.1], [11.161, 6.361, 6.829], [3.484, 9.8, 3.572]], "B": [[5.591, 10.801, 10.744], [3.151, 5.373, 2.816], [10.909, 5.079, 2.043], [5.121, 8.374, 10.991], [3.706, 7.585, 1.791], [1.821, 10.959, 9.721], [7.929, 10.165, 0.183], [9.153, 2.657, 10.694], [1.52, 0.51, 3.03], [3.45, 0.904, 11.082]], "O": [[2.44, 5.767, 3.874], [3.469, 4.053, 2.495], [10.638, 7.986, 10.487], [3.694, 2.134, 7.824], [0.768, 0.896, 2.003], [1.147, 9.781, 9.553], [0.66, 5.084, 5.964], [10.368, 7.197, 5.485], [5.697, 9.36, 7.282], [5.241, 3.33, 0.857], [4.965, 9.642, 10.474], [6.26, 4.822, 3.147], [1.434, 1.54, 6.46], [4.686, 8.109, 0.985], [5.746, 7.465, 10.13], [8.724, 1.507, 5.214], [3.641, 8.137, 7.903], [5.79, 2.695, 9.294], [7.465, 8.356, 8.539], [2.754, 11.04, 10.735], [9.438, 1.749, 2.518], [3.064, 5.987, 6.31], [2.863, 8.413, 2.49], [7.941, 8.832, 0.107], [7.818, 8.222, 6.026], [6.862, 0.896, 2.159], [0.243, 5.57, 9.97], [5.354, 3.912, 6.906], [2.786, 5.809, 8.888], [6.475, 11.233, 4.663], [8.814, 10.919, 0.915], [1.122, 7.323, 7.604], [5.528, 6.547, 7.246], [7.892, 2.215, 0.205], [11.009, 5.597, 3.297], [11.116, 2.467, 4.484], [1.753, 10.394, 3.307], [2.138, 1.345, 3.899], [2.472, 4.792, 11.213], [8.037, 10.672, 7.053], [6.935, 10.945, 10.789], [5.188, 2.11, 3.595], [4.912, 0.767, 10.984], [2.944, 2.046, 0.253], [3.686, 6.251, 1.91], [8.815, 6.287, 10.178], [6.228, 1.474, 7.008], [7.386, 5.383, 5.809], [9.094, 3.56, 9.734], [0.83, 9.411, 0.865], [10.958, 8.198, 3.155], [9.563, 5.916, 7.478], [0.106, 3.848, 1.756], [2.432, 3.518, 5.126], [3.218, 10.899, 7.168], [10.344, 5.943, 1.086], [8.871, 3.83, 3.931], [3.761, 9.08, 5.057], [1.643, 0.78, 8.896], [7.164, 5.023, 8.425], [1.919, 7.413, 10.768], [8.663, 6.57, 3.945], [10.208, 2.025, 11.212], [4.617, 10.847, 2.806]], "Si": [[2.13, 5.08, 5.346], [5.746, 0.62, 3.399], [6.306, 5.182, 7.087], [0.862, 8.687, 10.709], [2.533, 1.038, 7.547], [10.281, 6.94, 3.857], [2.659, 6.836, 7.627], [1.42, 2.261, 5.024], [5.29, 2.507, 7.751], [10.36, 6.431, 10.798], [9.509, 2.412, 4.205], [7.37, 9.256, 7.134], [8.286, 1.11, 1.499], [1.876, 5.858, 10.212]]}}, "structure_relaxed_by_dft": {"cubic_cell_side_angstrom": 11.22, "positions_angstrom": {"Al": [[3.439, 3.603, 0.731], [1.08, 8.97, 2.461], [5.226, 3.549, 2.703], [8.614, 6.72, 5.928], [7.373, 0.687, 5.989], [7.648, 5.054, 4.027], [5.446, 7.869, 8.289], [4.011, 9.492, 6.651], [8.773, 4.99, 8.803], [6.06, 2.325, 10.905], [10.997, 2.18, 1.499], [7.619, 7.635, 10.089], [11.137, 6.356, 6.826], [3.483, 9.782, 3.56]], "B": [[5.596, 10.775, 10.719], [3.138, 5.371, 2.804], [10.901, 5.069, 2.035], [5.111, 8.352, 10.963], [3.703, 7.579, 1.777], [1.83, 10.931, 9.708], [7.927, 10.121, 0.2], [9.132, 2.639, 10.67], [1.523, 0.511, 3.033], [3.45, 0.885, 11.086]], "O": [[2.424, 5.772, 3.861], [3.453, 4.045, 2.495], [10.625, 7.97, 10.453], [3.695, 2.131, 7.808], [0.775, 0.896, 2.004], [1.159, 9.754, 9.528], [0.659, 5.08, 5.962], [10.353, 7.182, 5.475], [5.689, 9.363, 7.262], [5.231, 3.317, 0.871], [4.981, 9.615, 10.418], [6.225, 4.831, 3.154], [1.418, 1.567, 6.466], [4.678, 8.126, 0.982], [5.727, 7.424, 10.111], [8.701, 1.516, 5.2], [3.638, 8.139, 7.893], [5.766, 2.713, 9.294], [7.431, 8.35, 8.54], [2.765, 11.001, 10.724], [9.433, 1.752, 2.516], [3.064, 5.996, 6.291], [2.859, 8.401, 2.483], [7.92, 8.788, 0.111], [7.818, 8.212, 6.03], [6.861, 0.895, 2.173], [0.246, 5.556, 9.936], [5.325, 3.928, 6.898], [2.796, 5.803, 8.87], [6.454, 11.207, 4.672], [8.805, 10.879, 0.94], [1.121, 7.319, 7.59], [5.521, 6.566, 7.211], [7.871, 2.2, 0.204], [10.989, 5.591, 3.291], [11.1, 2.477, 4.476], [1.761, 10.376, 3.305], [2.138, 1.341, 3.914], [2.469, 4.766, 11.192], [8.03, 10.668, 7.048], [6.939, 10.919, 10.787], [5.182, 2.111, 3.61], [4.917, 0.759, 10.969], [2.936, 2.018, 0.293], [3.679, 6.243, 1.893], [8.804, 6.262, 10.153], [6.244, 1.512, 7.0], [7.375, 5.371, 5.799], [9.072, 3.54, 9.707], [0.83, 9.399, 0.858], [10.939, 8.192, 3.144], [9.539, 5.905, 7.463], [0.116, 3.838, 1.747], [2.441, 3.524, 5.117], [3.2, 10.888, 7.14], [10.334, 5.932, 1.075], [8.847, 3.832, 3.906], [3.761, 9.061, 5.046], [1.659, 0.785, 8.897], [7.143, 5.038, 8.414], [1.921, 7.389, 10.763], [8.643, 6.562, 3.937], [10.181, 2.003, 11.201], [4.608, 10.837, 2.795]], "Si": [[2.128, 5.084, 5.334], [5.737, 0.62, 3.401], [6.287, 5.193, 7.072], [0.866, 8.667, 10.688], [2.524, 1.046, 7.537], [10.26, 6.935, 3.845], [2.659, 6.836, 7.615], [1.419, 2.273, 5.021], [5.282, 2.523, 7.748], [10.347, 6.416, 10.77], [9.494, 2.416, 4.187], [7.359, 9.251, 7.13], [8.281, 1.1, 1.497], [1.877, 5.836, 10.193]]}}, "run_times": ["melt and quench on the learned potential PET-MAD-S 1.6 (with VASP's single points, to correct its pressure), 6 runs (99 to 102 atoms): 6,332 to 9,479 s each on 4 vCPUs (AMD EPYC).", "r²SCAN+rVV10 relaxation in VASP, 6 runs (99 to 102 atoms): 308 to 1,344 s each on 16 vCPUs (AMD EPYC, Intel Xeon).", "r²SCAN response to a field in VASP, 4 runs (99 to 102 atoms): 537 to 1,494 s each on 16 vCPUs (AMD EPYC, Intel Xeon).", "r²SCAN response to a field in VASP (again, by damped steps, as the Born charges had missed their sum rule), 3 runs (99 to 102 atoms): 975 to 3,214 s each on 16 vCPUs (AMD EPYC, Intel Xeon).", "r²SCAN+rVV10 force constants in VASP, 4 runs (99 to 102 atoms): 506 to 824 s each on 16 vCPUs (AMD EPYC, Intel Xeon).", "r²SCAN+rVV10 elastic constants in VASP, 6 runs (99 to 102 atoms): 534 to 1,084 s each on 16 vCPUs (AMD EPYC, Intel Xeon).", "HSE06 levels in VASP, 4 runs (99 to 102 atoms): 135 to 208 s each on 16 vCPUs (AMD EPYC).", "r²SCAN optical spectrum in VASP, 4 runs (99 to 102 atoms): 351 to 759 s each on 16 vCPUs (AMD EPYC)."]}